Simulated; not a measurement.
{"film": "amorphous In–Ga–Zn oxide (In:Ga:Zn = 10:1:1)", "defect": "an oxygen vacancy", "method": "Plane-wave PAW DFT in VASP 6.6.1, with the potentials In_d, Ga_d_GW, Zn, O and H, at 450 eV, in a periodic amorphous cell of about 72 metal atoms, made self-consistent at the one k-point (¼, ¼, ¼). Each run begins with a rough one in PBEsol, which in a charged cell gives a BRMIX warning, as it starts from neutral atoms. Every run is a single point at a structure that r²SCAN relaxed in our DFT code, in a cell that a learned potential had quenched. A defect's structure is a minimum from a search about one site. It needn't be the lowest there, nor its charge the stable one. The cell has one defect for about 100 O, and a uniform background cancels any charge. Its O are matched to the perfect film's by the least movement, which also names any vacant site, and a distance from the defect is from the nearest of that site and its H. r²SCAN and LAK are meta-GGAs, and HSE06 is a screened hybrid. A shift is a core electron's binding energy, as XPS sees it, less its element's mean in the perfect cell. An initial-state shift has no hole, and is that of the depth of r²SCAN's 1s level, for the metals too. A shift with the hole comes from the cost in total energy of taking an electron from one atom's O 1s, In 3d, Ga 2p or Zn 2p shell and out of the cell, while the valence electrons relax, without spin, and the atoms and the other core electrons are held. That cost less the 1s level's depth is set against its mean over eight O, or two atoms of that metal, drawn at random from the perfect cell, and the difference is added to the initial-state shift. A defect's cell is aligned with the perfect one on the levels of the half of the atoms that lie furthest from the defect. The atoms described are any hydroxyl's O, the nearest metal to any H on metal and, where electrons are trapped, the nearby metal or pair of metals whose spheres gain most s electrons in r²SCAN. Beside an H, those must also match the metals that hold the electrons in our DFT code. If that leaves no O or no metal, the most changed one is added, which is that within 4 Å whose 1s level the defect moves most, up or down. In, Ga and Zn count as bonded to O within 2.65, 2.35 and 2.5 Å, and to H within 2.45, 2.2 and 2.25, and H to O within 1.3.", "film's_making": "The film is modelled by 7 cubic, periodic and stoichiometric cells of 177 atoms, with no surface and no hydrogen of their own. A learned potential cooled each from a melt, at 30 K/ps from 1,900 to 700 K, at no pressure. Most compositions were cooled more slowly, but those like this one then tend to crystallise. 1 more of this film's cells was dropped for beginning to crystallise. r²SCAN relaxed the cells to zero pressure, though a cube keeps a shear stress of about 1 GPa, and aged them: it put a vacancy (neutral, and +2) or a proton at each O, or a hydride beside each metal atom, relaxed, undid that and relaxed again, and kept any form that was over 0.04 eV lower with no O–O or metal–metal bond. A wider search can still find lower ones. A sputtered or ALD film isn't made so, and its structure may differ.", "known_errors": "An initial-state shift can have the wrong sign beside a defect: in our first 450 or so defects, r²SCAN's hole added 0.4 to 1.0 eV at a hydroxyl, and took 0.3 to 1.0 eV from a metal with trapped electrons, 0.2 ± 0.1 from a hydride's metal and 0.1 ± 0.2 from an O beside a vacancy. Beside a charged defect that was alone, with no free carriers, the shifts would be roughly 0.2 eV higher for each positive charge and lower for each negative one, which can be 100% of them, and that isn't added. The few drawn atoms leave the zero of the shifts with a hole unsure by about 0.04 eV, or 8% of a shift of 0.5 eV. In five defects' cells, a cutoff of 600 eV or four k-points moved r²SCAN's shifts by at most 0.01 eV, or 2% of their mean size. Between gases, such shifts were within about 5% of those of PySCF with all electrons, though each metal had only two or three gases. No larger cell was tried, and no second code has repeated a film.", "lab_check": "Against hydroxyls' measured O 1s shifts in eight crystalline hydroxides and oxyhydroxides, r²SCAN's were 14% (0.16 eV) off on average, mostly too small, which passes our bar of 25%. LAK's and HSE06's were 12% off. In amorphous InGaZnO₄, ZnGa₂O₄ and ZnAl₂O₄, seven separations of O 1s from a metal's line, less the same in that metal's own oxide, were 92% (0.23 eV) off in r²SCAN, which misses that bar, though the sources themselves scatter by 0.1 to 0.3 eV. The shifts of metal–metal bonds in GaSe and InSe had the right sign and were 33% too small, but are too few for a test. No shift at a vacancy or a hydride was checked.", "series": "XPS shifts: oxygen vacancies in amorphous In–Ga–Zn oxide (In:Ga:Zn = 10:1:1)", "cell": {"name": "cell 3, site 87", "atoms_with_no_defect": "In60 Ga6 Zn6 O105", "side_Å": 13.24, "film's_density_g/cm³": 6.57}, "charge": "+2", "metals_about_the_vacant_site_in_the_perfect_film": "In3Zn", "atoms_within_4_Å_of_the_defect_or_described_below,_by_their_numbers_in_this_cell,_xyz_in_Å": "the vacant site: 0.00 0.00 0.00; O 101: -0.09 1.31 -0.76; Zn 68: 1.77 0.77 -0.81; In 38: -1.52 1.20 1.12; O 160: -0.09 -1.82 -1.33; In 46: 0.79 -2.08 0.53; In 24: -1.29 -0.10 -1.91; O 138: -2.53 -0.20 -0.10; O 131: 2.60 -1.00 -0.16; O 155: 1.49 -0.99 2.20; O 132: 0.19 2.18 2.02; O 114: -1.22 -0.11 2.77; Ga 65: -0.60 3.22 -1.05; O 126: 2.99 1.84 0.27; O 169: -2.34 2.62 -0.29; In 3: 0.70 0.63 3.43; O 147: -0.56 -3.06 1.80; O 163: 2.53 0.74 -2.54; O 103: -0.01 -0.21 -3.76; In 17: 3.44 -0.06 1.61; In 15: 0.99 -2.11 -3.11; In 47: -2.06 -1.94 2.75", "atoms": [{"line": "O 1s of atom 101", "is": "the most changed O within 4 Å", "neighbours_(and_how_many_O_each_metal_has)": "Zn at 1.94 Å (4 O), Ga at 1.99 Å (5 O), In at 2.19 Å (6 O), In at 2.37 Å (6 O)", "from_the_defect_Å": 1.52, "in_the_perfect_film": "Ga at 1.90 Å (5 O), Zn at 2.07 Å (5 O), In at 2.20 Å (6 O), In at 2.27 Å (7 O)", "moved_from_there_Å": 1.28, "initial-state_shift_in_r²SCAN_eV": 0.36, "of_which_the_change_from_the_perfect_film_eV": 0.84, "shift_with_the_hole_eV": {"r²SCAN": 0.34, "LAK": 0.34, "HSE06": 0.31}}, {"line": "In 3d of atom 46", "is": "the most changed metal within 4 Å", "neighbours": "O at 2.07, 2.09, 2.12, 2.18 and 2.22 Å; nearest metal Zn at 3.30 Å", "from_the_defect_Å": 2.28, "in_the_perfect_film": "O at 2.13, 2.14, 2.18, 2.18, 2.21 and 2.28 Å; nearest metal Zn at 3.20 Å", "moved_from_there_Å": 0.16, "initial-state_shift_in_r²SCAN_eV": 0.24, "of_which_the_change_from_the_perfect_film_eV": 0.49, "shift_with_the_hole_eV": {"r²SCAN": 0.25, "LAK": 0.25, "HSE06": 0.29}}], "other_atoms_within_4_Å": {"columns": "the atom (and its neighbours), its distance from the defect in Å, its initial-state shift in r²SCAN, and the change in that from the perfect film, in eV", "rows": ["Zn 68 (4 O, was 5 O) 2.09 -0.01 0.48", "In 38 (6 O) 2.24 -0.08 0.25", "O 160 (In3, was In4) 2.26 0.24 0.21", "In 24 (6 O, was 7 O) 2.31 -0.27 -0.32", "O 138 (In4) 2.54 -0.14 0.10", "O 131 (In3Zn) 2.78 0.21 0.44", "O 155 (In3Zn) 2.84 0.19 0.33", "O 132 (In4) 2.98 0.17 0.03", "O 114 (In3) 3.03 0.13 0.03", "Ga 65 (5 O) 3.44 0.35 0.30", "O 126 (In3Zn) 3.52 0.11 -0.06", "O 169 (In3Ga) 3.52 0.06 -0.10", "In 3 (6 O) 3.56 -0.05 -0.06", "O 147 (In3) 3.59 0.20 0.07", "O 163 (In2Zn) 3.66 -0.20 0.32", "O 103 (In3Ga) 3.76 0.19 0.14", "In 17 (6 O) 3.80 0.13 0.09", "In 15 (5 O) 3.89 0.16 0.10", "In 47 (4 O) 3.94 0.39 0.00"]}, "initial-state_shifts_in_r²SCAN_of_the_cell's_104_O": {"mean_change_from_the_perfect_film_of_the_12_within_4_Å_eV": 0.2, "greatest_eV": {"here": 1.17, "at_the_same_sites_in_the_perfect_film": 1.23}, "number_over_+0.8_eV": {"here": 2, "at_the_same_sites_in_the_perfect_film": 1}}, "rough_addition_to_the_shifts_beside_the_defect_if_it_were_alone,_with_no_background_or_free_carriers,_as_a_point_charge_in_the_film's_calculated_static_permittivity_eV": 0.35, "mean_seconds_for_one_hole_on_16_vCPUs,_with_the_last_two_starting_from_r²SCAN's_orbitals": {"the start in PBEsol": 268, "r²SCAN": 407, "LAK": 577, "HSE06": 2736}, "run_times": ["r²SCAN ground state, with core levels and field gradients, in VASP, 2 runs (176 to 177 atoms): 605 to 698 s each on 16 vCPUs (AMD EPYC, Intel Xeon).", "single points with a core hole in r²SCAN, then LAK, then HSE06, in VASP, 2 runs (176 atoms): 3,812 to 4,169 s each on 16 vCPUs (AMD EPYC, Intel Xeon).", "LAK ground state, with core levels and field gradients, in VASP (176 atoms): 567 s on 16 vCPUs (AMD EPYC).", "HSE06 ground state, with core levels and field gradients, in VASP (176 atoms): 3,730 s on 16 vCPUs (Intel Xeon)."]}